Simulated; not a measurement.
{"formula": "ZnV2O6", "space_group": "C2/c", "property": "relaxed structure and formation energy", "method": {"name": "r²SCAN", "program": "dft", "known_error": "On oxides and halides in our tests, it missed measured formation enthalpies by 0.07 eV per atom and volumes by 1% on average. Its competing phases and elements may have used any of our builds. Put on one zero, their energies agreed within 0.13 meV per atom in nine of ten, but about one magnetic run in fifty ended in another state."}, "notes": ["A learned potential took the relaxation's first steps, and DFT finished it. No distortion of lower symmetry was looked for, except any that an order of spins or orbitals brings, so the crystal may be unstable against one.", "The hull is built from a list of measured and predicted phases of these elements, in the same method. Most of those were relaxed by a learned potential and then loosely by DFT, which in a few left the potential's cell as it was.", "In our tests the cohesive energies of 22 transition metals missed by 0.4 eV per atom on average, and a compound carries its elements' errors in proportion.", "A label such as O1 counts that element's sites, in the structure's order.", "The formation energy is relative to hcp Zn, bcc V and O₂ molecules.", "In our tests on thirteen oxides of pentavalent V, the gap in r²SCAN was from 13% narrower than the measured one to 30% wider, and more often wider."], "values": {"formation_energy_eV_per_atom": -2.284, "energy_above_hull_meV_per_atom": 51, "cohesive_energy_eV_per_atom": 5.38, "band_gap_eV": 2.47, "gap_is_direct": false, "least_direct_gap_eV": 2.5, "density_g_per_cm3": 4.72, "volume_Å3_per_atom": 10.29, "magnetic_order": "none", "dimensions_of_bonding": 3, "is_polar": false, "nearest_neighbours_Å": {"V–O": 1.7, "Zn–O": 2.09}, "neighbours": {"Zn": "6 O (2 at 2.09, 2 at 2.10 and 2 at 2.12 Å) [ZnO₆ octahedron]", "V": "6 O (3 at 1.70 to 1.75 and 3 at 2.04 to 2.19 Å) [VO₆ octahedron, uneven bonds, angles 73 to 102°]", "O1": "2 V at 1.70 and 2.19 Å and 1 Zn at 2.12 Å", "O2": "2 V at 1.72 and 2.04 Å and 1 Zn at 2.09 Å", "O3": "2 V at 1.75 and 2.04 Å and 1 Zn at 2.10 Å"}, "shortest_distances_of_other_pairs_Å": {"V–V": 2.83, "Zn–V": 3.36}, "lowest_mixture_of_other_formulas": [{"formula": "Zn2V2O7", "space_group": "C2/c", "share_of_atoms": 0.611, "formation_energy_eV_per_atom": -2.244, "structure_is_from": "the Materials Project"}, {"formula": "V2O5", "space_group": "P4/n", "share_of_atoms": 0.389, "formation_energy_eV_per_atom": -2.478, "structure_is_from": "our own calculations"}], "energy_above_that_mixture_meV_per_atom": 51}, "measured": ["Measured on ZnV2O6 (C2/m): band gap 2.09 eV (powder, diffuse reflectance).", "Measured on ZnV2O6 (C2): density 4350 kg/m³.", "Measured on ZnV2O6 (C2/m): smallest direct gap 2.6 eV (powder, diffuse reflectance).", "Measured on V2ZnO6 (C2): volume 11.07 Å³/atom (diffraction)."], "structure": {"cell": {"a": 10.151, "b": 8.349, "c": 4.954, "beta": 118.05}, "sites": [["Zn", "4e", 0, 0.2485, 0.25], ["V", "8f", 0.2443, 0.418, 0.0575], ["O", "8f", 0.1332, 0.4293, 0.556], ["O", "8f", 0.1344, 0.0735, 0.5564], ["O", "8f", 0.1382, 0.2491, 0.04]], "relaxed_in": "r²SCAN", "before_relaxation": {"source": "a calculated one from the Open Quantum Materials Database", "space_group": "C2/c", "cell": {"a": 10.077, "b": 8.387, "c": 4.919, "beta": 118.6}, "sites": [["Zn", "4e", 0, 0.2489, 0.25], ["V", "8f", 0.2442, 0.4175, 0.038], ["O", "8f", 0.1318, 0.4277, 0.5612], ["O", "8f", 0.133, 0.0731, 0.5571], ["O", "8f", 0.1341, 0.2489, 0.032]]}}, "notes_on_the_results": {"notes": ["Through its 6 O, Zn shares corners with 12 V. Through its 6 O, V shares edges with 3 V, and corners with 6 Zn.", "Another structure of this formula, one from the Materials Project in space group C2/m, lies 46 meV per atom below the crystal. That structure has a formation energy of −2.330 eV per atom and 11.1 Å³ per atom, and is listed with 9 atoms in its primitive cell. On its own mesh of k-points, that structure's gap is 2.7 eV in r²SCAN.", "The V₂O₅ in the mixture lies 12 meV per atom below a measured form, which is in space group Pmmn (COD 2020756).", "No moments survive from a start with parallel spins.", "The band gap is indirect, from a point near k = (0.14, 0, 0.16) to a point near k = (0.17, 0, 0.3). At their nearest, the two edges' k-points lie 0.21 Å⁻¹ apart. The least direct gap lies at a point near k = (0.15, 0, 0.23). Here k is in the reciprocal axes of the conventional cell."]}, "run_times": {"relaxation_and_ground_state": ["The learned potential PET-OMat, first guess at the structure, which DFT may not use (18 atoms): 10 s on 4 vCPUs (AMD EPYC).", "r²SCAN single point (18 atoms, 45 k-points, spin-polarised): 15 s on 4 vCPUs (AMD EPYC).", "r²SCAN single point (18 atoms, 245 k-points): 10 s on 16 vCPUs (AMD EPYC).", "r²SCAN relaxation (18 atoms, 45 k-points, 9 steps): 8 s on 16 vCPUs (AMD EPYC).", "r²SCAN single point with band energies (18 atoms, 45 k-points, bands at 117 k-points): 11 s on 16 vCPUs (AMD EPYC).", "r²SCAN single point with band energies, 2 runs (18 atoms, 45 k-points): 10 s (bands at 30 k-points) and 12 s (bands at 36 k-points) on 4 vCPUs (AMD EPYC).", "Together these used 11 vCPU-minutes."]}}